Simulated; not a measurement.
{"property": "migration barrier, by several methods", "host": "SnO2", "host_structure": "rutile", "defect": "interstitial B", "charge": 3, "unpaired_electrons": 0, "definition": "The highest point of the lowest path that was found on which the guest can travel without end in at least one direction, counted from the defect's lowest form (a form is a relaxed local minimum), at a fixed charge and spin. As for diffusion in equilibrium, the path needn't pass through that form, though a guest that starts there has to get out of it first. The guest may take a host atom's site while that atom stays beside it (within 3.3 Å for the lowest form, unless the path has a lower one, and about 4.7 Å on the way, or 0.3 Å more in the larger cell). It leaves out the energy to form the defect, and any trapping at others. That path is r²SCAN's, for travel along [0 0 1]. A rough first look in r²SCAN tried the charges +3, +1 and −1, and set aside +1 and −1, for which it had no lowest form that held its carriers. This one was taken as the only one left. It needn't be the stable one at a given Fermi level.", "in_every_method": "The structures are r²SCAN's, in fixed supercells on the host's r²SCAN lattice, and the other methods' values are at those. A method shares the doubts of those that it builds on. There is no zero-point, thermal or spin–orbit term, and the two functionals have no added dispersion term. The values are for supercells with no spin polarisation, and a state with opposite moments on two parts of the defect can be lower. A charged cell has a uniform background, and no correction, which would nearly cancel in a barrier.", "check_against_measurements": "The only measured barriers of interstitials in oxides were of H, Li and He in TiO₂, SnO₂ and In₂O₃. The methods agreed far better with each other than with those. The search can miss a lower form or path, which no later method would mend, and a measured barrier can include trapping or be along a harder direction.", "methods": [{"method": "r²SCAN", "program": "dft", "how": "Plane-wave PAW DFT, on the host's r²SCAN lattice, with the supercell fixed and all atoms free. Forms were relaxed from many starts and joined by climbing-image elastic bands, in r²SCAN at 420 eV, in 72 sites with one mean-value k-point. The search then went on from its low forms and hops in 270 sites with one mean-value k-point. In all it took 72 relaxations and 47 bands in r²SCAN. r²SCAN's barrier is from single points on the deciding structures, at 520 eV with 2×2×2 k-points. Those runs were made earlier, and aren't among the times below.", "known_error": "It missed 5 measured barriers in oxides by 0.42 eV on average (at worst 1.16 too low).", "barrier_eV": 0.98}, {"method": "HSE06", "program": "dft", "how": "r²SCAN's value, plus the change from r²SCAN to HSE06 in self-consistent single points, in 72 sites at 520 eV with one mean-value k-point.", "known_error": "It missed 5 measured barriers in oxides by 0.44 eV on average (at worst 1.17 too low).", "barrier_eV": 1.02}, {"method": "RPA+ on r²SCAN's orbitals", "program": "dft", "how": "r²SCAN's value, plus the change from r²SCAN to exact exchange with random-phase correlation and a local short-range correction, evaluated once on r²SCAN's orbitals. That is for the whole cell of 72 sites at 500 eV, without the cores' correlation, at the one k-point (½, ½, 0).", "known_error": "It missed 5 measured barriers in oxides by 0.47 eV on average (at worst 1.16 too low). Another k-point moved its change by up to 0.24 eV in a test with a small gap, and by 0.03 or less in four others.", "barrier_eV": 1.01, "each_run_with_its_scf": ["13.9 minutes on 32 vCPUs, with 20 GiB", "14.8 minutes on 32 vCPUs, with 20 GiB"]}, {"method": "RPA+ on HSE06's orbitals", "program": "dft", "how": "HSE06's value, plus the change from HSE06 to exact exchange with random-phase correlation and a local short-range correction, evaluated once on HSE06's orbitals. That is for the whole cell of 72 sites at 500 eV, without the cores' correlation, at the one k-point (½, ½, 0).", "known_error": "It missed 5 measured barriers in oxides by 0.47 eV on average (at worst 1.16 too low). Other k-points moved its change by up to 0.05 eV in five hops in Si and Ge.", "barrier_eV": 1.02, "each_run_with_its_scf": ["17.9 minutes on 32 vCPUs, with 28 GiB", "18.5 minutes on 32 vCPUs, with 28 GiB"]}, {"method": "CCSD(T) embedded in RPA+", "program": "dft", "how": "The value in RPA+ on HSE06's orbitals, plus the change when coupled cluster with singles, doubles and perturbative triples replaces it for 70 electrons on and around 1 B, 5 O and 3 Sn, in the same cell and at the same k-point. It keeps about 8 to 11 virtual natural orbitals for each occupied one, with an MP2 correction for more. The rest of the crystal stays in RPA+.", "known_error": "It missed 5 measured barriers in oxides by 0.46 eV on average (at worst 1.13 too low). A larger region or more virtual orbitals moved it by up to 0.03 eV in five simple closed-shell hops.", "barrier_eV": 1.03, "each_run_with_its_scf_and_rpa": ["65.0 minutes on 32 vCPUs, with 37 GiB", "57.9 minutes on 32 vCPUs, with 37 GiB"]}], "warnings_in_those_runs": {"correlation_precision": "With these settings, the correlated method runs partly below double precision."}, "structures": {"about": "r²SCAN's places in the smaller cell, in Å, of the atoms near the change, at the minimum and then at the saddle, where like atoms are paired by nearness. The saddle needn't lie beside the minimum, so the arrows needn't show a single hop, and an atom's periodic image may be nearer to the guest than the place that is shown. A star marks CCSD(T)'s region.", "unit_cell_ang": [[4.76, 0.0, 0.0], [0.0, 4.76, 0.0], [0.0, 0.0, 3.2]], "supercell_ang": [[9.52, 0.0, 0.0], [0.0, 9.52, 0.0], [4.76, 4.76, 9.601]], "atoms": ["B* 0.00 0.00 0.00 → -0.47 0.27 -0.60", "O* 1.11 -0.71 0.71 → 1.53 -0.97 0.78", "O* -0.71 -1.11 -0.71 → -0.72 -1.12 -0.78", "O* 0.72 1.11 -0.71 → 0.68 1.10 -0.79", "O* -1.11 0.71 0.71 → -1.29 0.81 0.46", "O* -1.53 0.93 -2.39 → -1.44 0.83 -2.17", "Sn* 0.01 -2.55 0.87 → 0.07 -2.42 0.85", "Sn* 2.56 0.01 -0.87 → 2.51 -0.06 -0.80", "Sn* 2.37 0.07 2.43 → 2.38 0.01 2.40", "Sn -2.55 -0.01 -0.87 → -2.87 -0.09 -0.85", "O 3.27 0.92 0.79 → 3.25 0.99 0.78", "Sn -0.01 2.55 0.87 → -0.01 2.51 0.86", "O -0.93 -1.53 2.39 → -0.87 -1.42 2.39", "O 0.93 1.53 2.39 → 0.85 1.44 2.36", "O 3.77 -1.45 2.35 → 3.86 -1.44 2.39", "Sn -0.07 2.37 -2.43 → -0.07 2.44 -2.45", "O 0.92 -3.27 -0.78 → 0.87 -3.30 -0.80", "O 0.99 -3.30 2.43 → 0.92 -3.35 2.44", "O 1.53 -0.93 -2.39 → 1.55 -0.98 -2.38", "O 3.87 -1.48 -0.79 → 4.04 -1.37 -0.80", "O -0.92 3.27 -0.78 → -0.85 3.34 -0.79", "O 1.45 -0.89 3.99 → 1.48 -0.92 3.99", "Sn 0.07 -2.37 -2.43 → 0.06 -2.39 -2.45"]}, "run_times": ["r²SCAN single point, in the DFT code, 2 runs (73 atoms): 8 s each on 16 vCPUs (AMD EPYC).", "HSE06 single point, in the DFT code, 2 runs (73 atoms): 26 to 36 s each on 16 vCPUs (AMD EPYC).", "RPA+ single point on r²SCAN's orbitals, in the DFT code, 2 runs (73 atoms): 834 to 888 s each on 32 vCPUs (AMD EPYC).", "RPA+ single point on HSE06's orbitals, in the DFT code, 2 runs (73 atoms): 1,076 to 1,112 s each on 32 vCPUs (AMD EPYC).", "CCSD(T) within RPA+ single point on HSE06's orbitals, in the DFT code, 2 runs (73 atoms): 3,478 to 3,900 s each on 32 vCPUs (AMD EPYC)."]}